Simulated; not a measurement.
{"fragment": "SiHI2", "formula": "SiHI2", "covered_by": "CH3*, 14 in the cell, or 10.3 a nm²", "face": "C54-TiSi₂(111)", "about": "Part of a network of reactions for the thermal atomic layer deposition of TiSi2 on itself. The slab was cut from the crystal at rev-vdW-DF2's lattice (a = 4.805, b = 8.267, c = 8.541 Å), and is 6.9 Å thick, with its lowest 42% of atoms held and Si outermost. In rev-vdW-DF2 it had the lowest surface energy of 26 endings of 9 low-index faces that aren't polar, each in its smallest cell, at chemical potentials midway between those of the film's equilibria with its two neighbouring solids. In rev-vdW-DF2's tests of this slab with Cl, CO and an adatom, a finer k-mesh than the energies' moved an energy of adsorption by up to 0.01 eV (1.1%), a wider cell (where the site was the same) by 0.006 eV (0.5%), and more held layers by 0.04 eV (3.5%), where the percentages are of those energies' mean size. The film is taken to be this form of the crystal, though it may grow in another, or be amorphous.", "method": "Plane-wave PAW DFT in our DFT code. rev-vdW-DF2 made the structures and vibrations, from starts that learned potentials proposed, and r²SCAN+rVV10, optB88-vdW and RPBE are single points on those structures. optB88-vdW is close kin to rev-vdW-DF2, so their agreement shows little. RPBE has no dispersion, so it binds large fragments too weakly, to the slab and to each other. A star marks what is adsorbed. Energies are electronic, with no zero-point energy unless they say so. PET-MAD ran with D3 dispersion. The slab is Ti24Si48, with its lowest 30 atoms held, in a cell of 1.36 nm² by 25 Å, with a dipole correction. Its k-mesh is 2×2 shifted for structures and 3×3 for energies, which are extrapolated from a Gaussian smearing of 0.2 eV. Each energy had a search for lower electronic states. rev-vdW-DF2's also tested for a magnet, and the other methods have spin only where it found one. In a bond or a structure the slab's atoms are marked (s) and the layer's (l), and z is from the slab's highest atom under the layer alone. Atoms count as bonded within 1.22 times the sum of their covalent radii plus 0.1 Å, and hollows of different stacking aren't told apart. Wavenumbers are with the slab held still, so by the reduced mass the stretch of a bond to one of its atoms is too low, by up to about half where that atom is much the lighter. The layer is held still too, so the stretch of a heavy atom's bond to one of its light atoms can be several times too low. The layer's copies are spectators, and whatever the equation names is added to them. Every structure has that same count, which stay whole on the slab but are arranged anew, and its energy is taken against the layer alone, as its own search arranged it, which needn't be the lowest way. What is added can squeeze the spectators into the rest of a small cell, which can cost more than on a wide face at this coverage. Only a metal atom that is added, bare or in a complex, may bond to spectators, and not if one of its ligands is their like. Any other bond to one counts as another species, and so as another step. Whether such a layer would form, or last at a process's temperature, isn't tested here.", "the_layer_alone_in_rev-vdW-DF2": {"copies_by_their_bonds": {"C to 1 Si": 9, "C to 1 Si and 1 Ti; H to 1 Ti": 3, "C to 1 Si and 1 Ti": 1, "C to 1 Si and 2 Ti; H to 1 Ti (×2)": 1}, "it_rebuilds_the_face": "It moves atoms of the slab by up to about 1.6 Å."}, "known_errors": ["Against 9 binding energies of H, O and small molecules on Ru, Rh and Ir, derived from measurements, the mean absolute error was 0.33 eV (29% of the mean size) in rev-vdW-DF2, 0.49 (43%) in r²SCAN+rVV10, 0.33 (29%) in optB88-vdW and 0.29 (25%) in RPBE. In rev-vdW-DF2, all of them were too strong. RPBE's error is mostly that of NH₃ and two alkanes, which it binds too weakly or not at all. In rev-vdW-DF2, 7 differences between them of over 0.2 eV (0.61 on average) were 25% off, and 100% had the right sign. So rev-vdW-DF2 missed our pass mark (0.2 eV and 25%, with differences under 50% off and 85% right in sign). Trends between faces are barely tested. No measured case had a halogen, a precursor or a large ligand, or was on Mo or a compound.", "That check is of clean faces. Among spectators only two values were checked, water's binding among O on Ru and CO's barrier to burning among O on Rh (with 0.44 of a layer, against the measured 0.5), and the mean absolute error was 0.18 eV (20% of the mean size) in rev-vdW-DF2, 0.33 (37%) in r²SCAN+rVV10, 0.18 (21%) in optB88-vdW and 0.27 (30%) in RPBE. These are too few for a pass.", "A lower arrangement may exist. A fragment that is no step's reactant has seldom had such a start.", "Of 161 random states and tops on covered faces, a search twice as long from another seed found one lower by over 0.1 eV for 29 (18%), by 1.12 eV at most, and only a higher one for 25. It found one for 1 of the 2 that had none.", "In 14 random cases with no spin in the narrower cells, VASP's r²SCAN+rVV10 gave the saddles' heights over their two ends within 0.008 eV of this program's on average (1.0% of their mean size), and 0.04 eV at worst."], "search": "The learned potential PET-MAD relaxed 124 starts, and then 64 changes to the lowest. One more had DFT's state on the clean face, held while the spectators settled. Some were set aside, as two spectators came within bonding distance (55 starts); one of the slab's atoms left its site (22 starts); a spectator broke up (4 starts); it broke up (1 start). Another learned potential relaxed the lowest again. DFT relaxed 6 of the proposed structures.", "reaction": "2 HI(g) + SiH4(g) → SiHI2* + 2.5 H2(g)", "its_energy_eV": {"covered": {"rev-vdW-DF2": -0.88, "r²SCAN+rVV10": -0.81, "optB88-vdW": -1.06, "RPBE": 0.09, "range": "1.15 eV, 162% of their mean size (0.25 eV without RPBE)", "signs": "differ, but only by RPBE's"}, "clean": {"rev-vdW-DF2": -2.48, "r²SCAN+rVV10": -2.45, "optB88-vdW": -2.49, "RPBE": -1.47}}, "rise_from_the_clean_face_eV": {"rev-vdW-DF2": 1.6, "r²SCAN+rVV10": 1.64, "optB88-vdW": 1.43, "RPBE": 1.56, "range": "0.21 eV, 13% of their mean size (0.21 eV without RPBE)", "signs": "agree"}, "in_rev-vdW-DF2": {"bonded": "it lies clear of the slab", "bonded_on_the_clean_face": "I to 1 Si; Si to 1 Si and 1 Ti", "bonds_to_the_slab_Å": "none, and the nearest contact is 5.38 Å", "own_bonds_Å": {"I1–Si2": 2.62, "Si2–H3": 1.52, "Si2–I4": 2.6}, "bader_charge_e": -0.53, "bader_charges_e": {"I1": -0.49, "Si2": 1.08, "H3": -0.63, "I4": -0.49}, "work_function_eV": {"the_layer_alone": 3.66, "with_it": 5.18}, "wavenumbers_cm-1": "18 25 28 36 40 66 69 233 268 543 641 1991", "to_the_nearest_spectators_Å": ["Si2–H(l) 2.93", "I4–H(l) 3.00", "I1–H(l) 3.16"], "structure_Å": "I1 0.00 0.00 4.02; Si2 -2.25 -1.30 4.31; H3 -2.28 -1.13 5.83; I4 -1.61 -3.83 4.39; H(l) -4.14 -0.46 2.24; H(l) 0.15 -3.25 2.03; H(l) 0.68 0.52 0.98"}, "notes": ["SiHI2* is bound differently on the clean face (I to 1 Si; Si to 1 Si and 1 Ti), so the two faces' values are of unlike states."], "doubts": ["Some of these results are doubtful; see the notes after them."], "notes_on_the_results": {"doubts": ["SiHI2*, with the layer, moves an atom of the slab by about 1.64 Å, so it doesn't simply lie on the face as that was cut.", "SiHI2* has no bond to the surface, but a Bader charge of -0.53 e in rev-vdW-DF2. The energy of such a transfer of charge depends on the cell's area, and these functionals tend to overstate it."]}, "run_times": ["a search for a fragment's layers with the learned potential PET-MAD (168 atoms): 6,295 s on 16 vCPUs (AMD EPYC).", "anneals by molecular dynamics, and relaxations with a learned potential, and not DFT (128 atoms): 128 s on one shared H100.", "relaxations with a learned potential, and not DFT, 2 runs (128 to 132 atoms): 1 to 2 s each on one shared H100.", "rev-vdW-DF2 relaxation of a slab in our DFT code, 10 runs (128 to 132 atoms): 101 to 228 s each on 16 vCPUs (AMD EPYC, Intel Xeon).", "rev-vdW-DF2 single point on a slab in our DFT code, with a search for lower electronic states, 4 runs (128 to 132 atoms): 44 to 574 s each on 16 vCPUs (AMD EPYC, Intel Xeon).", "a search for a fragment's poses with the learned potential PET-MAD (76 atoms): 367 s on 16 vCPUs (AMD EPYC).", "a search for a fragment's poses among spectators with the learned potential PET-MAD (132 atoms): 1,586 s on 16 vCPUs (AMD EPYC).", "a search for spectators' places around a held fragment with the learned potential PET-MAD (132 atoms): 729 s on 16 vCPUs (AMD EPYC).", "r²SCAN+rVV10 single point on a slab in our DFT code, with a search for lower electronic states, 2 runs (128 to 132 atoms): 144 to 187 s each on 16 vCPUs (AMD EPYC, Intel Xeon).", "optB88-vdW single point on a slab in our DFT code, with a search for lower electronic states, 2 runs (128 to 132 atoms): 62 to 80 s each on 16 vCPUs (AMD EPYC, Intel Xeon).", "RPBE single point on a slab in our DFT code, with a search for lower electronic states, 2 runs (128 to 132 atoms): 46 to 87 s each on 16 vCPUs (Intel Xeon).", "rev-vdW-DF2 force constants of an adsorbate by finite differences in our DFT code (132 atoms): 329 s on 16 vCPUs (AMD EPYC)."]}